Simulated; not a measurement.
{"formula": "ZnIn3", "space_group": "P4/mmm", "property": "relaxed structure and formation energy", "method": {"name": "r²SCAN", "program": "dft", "known_error": "On alloys and other crystals with few anions or none in our tests, it missed measured formation enthalpies by 0.05 eV per atom and volumes by 1.5% on average. Its competing phases and elements may have used any of our builds. Put on one zero, their energies agreed within 0.13 meV per atom in nine of ten, but about one magnetic run in fifty ended in another state."}, "notes": ["The hull is built from a list of measured and predicted phases of these elements, in the same method. Most of those were relaxed by a learned potential and then loosely by DFT, which in a few left the potential's cell as it was.", "The states at the Fermi level are averaged over about 0.1 eV.", "A label such as In1 counts that element's sites, in the structure's order.", "The formation energy is relative to hcp Zn and tetragonal In."], "caution": "Some of these results are doubtful; see the notes after them.", "values": {"formation_energy_eV_per_atom": 0.066, "energy_above_hull_meV_per_atom": 75, "cohesive_energy_eV_per_atom": 2.1, "band_gap_eV": 0.0, "states_at_fermi_level_per_eV_per_atom": 0.37, "unenhanced_sommerfeld_coefficient_mJ_per_K2_per_mol_of_atoms": 0.86, "density_g_per_cm3": 7.31, "volume_Å3_per_atom": 23.28, "magnetic_order": "none", "dimensions_of_bonding": 3, "is_polar": false, "nearest_neighbours_Å": {"Zn–In": 2.99, "In–In": 3.24}, "neighbours": {"Zn": "8 In at 2.99 Å and 4 Zn at 3.24 Å [cuboctahedron]", "In1": "12 In (4 at 3.24 and 8 at 3.40 Å) [cuboctahedron]", "In2": "4 Zn at 2.99 Å and 8 In (4 at 3.24 and 4 at 3.40 Å)"}, "lowest_mixture_of_other_formulas": [{"formula": "ZnIn2", "space_group": "Fm-3m", "share_of_atoms": 0.75, "formation_energy_eV_per_atom": -0.011, "structure_is_from": "Alexandria"}, {"formula": "In", "share_of_atoms": 0.25}], "energy_above_that_mixture_meV_per_atom": 75}, "structure": {"cell": {"a": 3.242, "c": 8.861}, "sites": [["Zn", "1a", 0, 0, 0], ["In", "1b", 0, 0, 0.5], ["In", "2h", 0.5, 0.5, 0.2172]], "relaxed_in": "r²SCAN", "before_relaxation": {"source": "a calculated one from the Alexandria database", "space_group": "P4/mmm", "cell": {"a": 3.632, "c": 7.453}, "sites": [["Zn", "1a", 0, 0, 0], ["In", "1b", 0, 0, 0.5], ["In", "2h", 0.5, 0.5, 0.2219]]}}, "notes_on_the_results": {"notes": ["DFT reaches this structure both by itself and after a learned potential has taken the relaxation's first steps. No distortion of lower symmetry was looked for, except any that an order of spins or orbitals brings, so the crystal may be unstable against one.", "The crystal's relaxation moved far from the starting structure.", "Another structure of this formula, one from Alexandria in space group R-3m, lies 15 meV per atom below the crystal. That structure has a formation energy of 0.051 eV per atom and 23.8 Å³ per atom, and is listed with 4 atoms in its primitive cell. On its own mesh of k-points, that structure's gap is zero in r²SCAN.", "No moments survive from a start with parallel spins."]}, "run_times": {"relaxation_and_ground_state": ["The learned potential PET-MAD, first guess at the structure, which DFT may not use (4 atoms): 11 s on 4 vCPUs (AMD EPYC).", "r²SCAN single point, 4 runs (4 atoms): from 3 s (324 k-points, light settings) to 9 s (324 k-points, spin-polarised, light settings) on 4 vCPUs, summing to 26 s.", "r²SCAN relaxation, 5 runs (4 atoms): from 8 s (144 k-points, 3 steps) to 29 s (384 k-points, 16 steps) on 4 vCPUs (Intel Xeon), summing to 74 s.", "r²SCAN relaxation (4 atoms, 2,250 k-points, 5 steps): 11 s on 16 vCPUs (Intel Xeon).", "r²SCAN single point with band energies (4 atoms, 432 k-points, bands at 234 k-points): 12 s on 4 vCPUs (Intel Xeon).", "Together these used 11 vCPU-minutes."]}}